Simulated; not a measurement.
{"formula": "Mg2IrH7", "space_group": "R-3m", "property": "band gap", "method": {"name": "HSE06, without phonons or spin–orbit coupling, but for the values that name the coupling", "program": "dft", "known_error": "In our tests on nine compounds of Pd, Pt or Ir without moments, none an oxide, fluoride or chloride, HSE06 missed the measured gap by 0.3 eV on average, either way."}, "notes": ["If this gap lies between the filled and the empty d levels of Ir, excitations within that shell can absorb light far below it.", "HSE06's band edges were sought on its k-mesh, at points where the ground state's bands lie at or near their edges, and where its own levels pointed to a narrower gap. So a place that symmetry doesn't fix is usually taken from those bands, and is only rough.", "The change that spin–orbit coupling makes to the gap is from HSE06 made self-consistent with it.", "Coordinates of k are in the reciprocal axes of the conventional cell."], "structure": {"cell": {"a": 4.584, "c": 16.666}, "sites": [["Mg", "6c", 0, 0, 0.3933], ["Ir", "3a", 0, 0, 0], ["H", "3b", 0, 0, 0.5], ["H", "18h", 0.1645, 0.8355, 0.9392]], "relaxed_in": "r²SCAN", "starting_structure": "a calculated one from the Alexandria database"}, "values": {"band_gap_eV": 5.09, "gap_type": "indirect", "valence_top_at": "near k = (0.15, 0.16, 1.5)", "conduction_bottom_at": "zone-boundary point k = (0.5, 0, 0.5)", "least_direct_gap_eV": 5.32, "least_direct_gap_at": "zone-boundary point k = (0.5, 0, 0.5)", "band_gap_with_spin_orbit_eV": 4.99, "least_direct_gap_with_spin_orbit_eV": 5.33}, "ground_state": {"method": "r²SCAN", "program": "dft", "energy_above_hull_meV_per_atom": 3, "band_gap_eV": 4.34, "band_gap_with_spin_orbit_eV": 4.34, "magnetic_order": "none"}, "run_times": {"this_property": ["HSE06 single point with band energies, 2 runs (10 atoms): 8 s (4×4×4 k-mesh, bands at 1 k-point) and 10 s (49 k-points, bands at 2 k-points) on 16 vCPUs (Intel Xeon).", "HSE06+SOC single point with band energies (10 atoms, 49 k-points, bands at 2 k-points): 29 s on 16 vCPUs (Intel Xeon).", "Together these used 13 vCPU-minutes."]}}